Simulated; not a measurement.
{"formula": "Ca2Al5", "space_group": "C2/m", "property": "Bader charges", "method": {"name": "r²SCAN, with Bader's analysis of the density", "program": "our DFT code", "known_error": "In our tests on over 100 crystals, our DFT code's and VASP's mean charges of an element differed by 0.01 e in the median, and by about 0.3 e at most, in perchlorates, where our DFT code's match a calculation with all the electrons."}, "notes": ["Sites are numbered by element in the order of the structure's list, and are given only where an element's atoms differ by 0.05 e or more.", "A Bader charge is not an oxidation state: in a salt it's usually smaller, and in an alloy it also counts how the atoms share the space.", "Our own script averages the atoms' charges, and gives any maximum of the density on a bond between two like atoms of a non-metal or metalloid to those atoms.", "Electrons between the atoms, as in an electride, count as an atom's unless the density has a maximum there."], "structure": {"cell": {"a": 11.134, "b": 4.382, "c": 6.913, "beta": 116.1}, "sites": [["Ca", "4i", 0.3494, 0, 0.223], ["Al", "2a", 0, 0, 0], ["Al", "4i", 0.0917, 0, 0.4258], ["Al", "4i", 0.351, 0, 0.7412]], "relaxed_in": "r²SCAN", "starting_structure": "a calculated one from the Alexandria database"}, "values": {"mean_charges_e": {"Ca": 1.3, "Al": -0.52}, "charges_of_unlike_sites_e": {"Al1": -0.46, "Al2": -0.49, "Al3": -0.57}, "mean_basin_volumes_Å3": {"Ca": 14.9, "Al": 24.3}}, "ground_state": {"method": "r²SCAN", "program": "our DFT code", "energy_above_hull_meV_per_atom": 43, "magnetic_order": "none"}, "run_times": {"this_property": ["Our DFT code, r²SCAN single point with Bader charges (7 atoms, 576 k-points): 24 s on 4 vCPUs (AMD EPYC)."]}}